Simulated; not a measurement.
{"material": "amorphous Tm₂O₃ on monolayer WSe₂", "family": "amorphous insulators on monolayer channels", "design": {"channel": "WSe2", "host": "Tm", "guest": null, "share": 0.4, "nitrogen": 0}, "what": "one periodic stack of amorphous Tm₂O₃ and monolayer WSe₂, with two interfaces", "formula": "Tm46W12H8O73Se24", "method": "A stack is periodic, with one perfect trigonal prismatic sheet of 12 formula units between the two faces of a film of the insulator. The film was melted and quenched alone by the learned potential PET-MAD, with every mass set to 25 u, and four hydrogens on each face, which extra anions balance (two H₂O in an oxide). Restraints kept it within 21 Å, the anions apart, and each hydrogen on an anion near its face. That potential, with D3's dispersion, laid the sheet on the film and set the stack's height. Then r²SCAN+rVV10 relaxed its atoms for up to about eight steps at Γ, and r²SCAN at one other k-point lined up the sheet and the film's middle by the potentials at their atoms. The insulator's edges are medians over 6 cells of the glass alone, which PET-MAD quenched and r²SCAN relaxed. They are from PBE0 with 1/ε∞ of exact exchange, in one snapshot of PET-MAD's zero-point and 300 K vibrations. The sheet is cut from the 2H crystal, as r²SCAN+rVV10 relaxes that. Its edges are the free sheet's in HSE06, each moved as spin–orbit coupling moves r²SCAN's. The code is our DFT code, but for the crystal, the spin–orbit shifts and the glass's ε∞, which are VASP's.", "check_against_measurements": {"summary": "This method failed its check, against 20 barriers for holes by photoemission on MoS₂ and WS₂ of one or more layers. A change of insulator was 1.31 eV off (root mean square), where 0.5 was allowed and predicting no change gives 1.28. The values were 1.0 eV off, and the worst, one each of TiO₂ and ZnO, 2.5 eV. Three changes of channel on silica were 0.95 eV off, against 0.57. Six conduction edges by internal photoemission were from 0.4 eV too low to 1.4 eV too high. These figures are from before hydrogen was tethered to the anions in the melt. The channel's gap, which the barrier for electrons subtracts, is unchecked, as are the density, the permittivity and the bonds.", "properties": {}}, "known_limit": "Where our DFT code holds a lanthanide's 4f shell in the core, it uses pslibrary's PAW files with an added f projector. That projector was set by agreement with VASP, so a repeat in VASP isn't wholly independent.", "caveats": ["The barriers rest on the dipoles of the film's faces, which the potential and the assumed amount of hydrogen set, and the standard errors leave that out. The potential feels no long-range field, and nothing keeps a film unpolarised. So a stack's barriers are for the film's middle, between faces whose own can differ by 2 eV. An insulator that is grown on a sheet may meet it quite differently, and its screening of the sheet's gap isn't included.", "A stack has a gap if r²SCAN gives it over 0.3 eV at its one k-point. The others are averaged in, and the mean is unsound if they are the majority.", "The learned potential treated Tm as Lu. DFT has Tm with its 4f shell in the core, so the edges leave out any 4f levels.", "By our own rule, a cell is partly crystallised if its cations' strongest Bragg peak is over half a perfect crystal's. Glassy ones have 0.15 to 0.4 of it, and some lie between.", "The hybrid's gaps of these glasses can miss those of real films by about 2 eV either way. Silica's is 9.9 eV against a measured 8.9 (Afanas'ev and Stesmans, 2000).", "The quick quench leaves defects in some films, such as molecules of water, or silicon with under four anions."], "this_stack": {"electron_barrier_ev": 3.013, "hole_barrier_ev": 0.883, "r2scan_gap_at_one_k_point_ev": 1.562}, "mean_of_all_stacks": {"electron_barrier_ev": 2.587, "hole_barrier_ev": 1.307, "percent_with_a_gap": 100.0}, "partly_crystallised": false, "strongest_bragg_peak_of_the_cations": 0.275, "closest_pair_across_without_hydrogen": {"atoms": "Se–O", "angstrom": 3.08}, "hydrogens_on_no_anion": 0, "oxygens_with_two_or_more_hydrogens": 0, "quench_ps": 15.3, "structure_from_learned_potential": {"lattice_angstrom": [[11.424, 0.0, 0.0], [-5.712, 9.894, 0.0], [0.0, 0.0, 24.902]], "sites_fractional": [["W", 0.1433, 0.6459, 0.056], ["Se", 0.8113, 0.313, 0.9893], ["Se", 0.8091, 0.3131, 0.1214], ["W", 0.3103, 0.9792, 0.0557], ["Se", 0.9773, 0.6462, 0.989], ["Se", 0.977, 0.6465, 0.1227], ["W", 0.1452, 0.1472, 0.0556], ["Se", 0.8116, 0.8135, 0.989], ["Se", 0.8109, 0.813, 0.1228], ["W", 0.3117, 0.4804, 0.0553], ["Se", 0.9771, 0.1466, 0.9897], ["Se", 0.978, 0.1468, 0.1224], ["W", 0.4763, 0.8114, 0.0565], ["Se", 0.1441, 0.4799, 0.9888], ["Se", 0.1444, 0.4795, 0.122], ["W", 0.4776, 0.3145, 0.0552], ["Se", 0.1444, 0.9795, 0.9891], ["Se", 0.1444, 0.9802, 0.1223], ["W", 0.6444, 0.6474, 0.0557], ["Se", 0.3107, 0.3135, 0.9885], ["Se", 0.3116, 0.3139, 0.1222], ["W", 0.8106, 0.9788, 0.0561], ["Se", 0.4782, 0.6472, 0.9885], ["Se", 0.4775, 0.6458, 0.1229], ["W", 0.6434, 0.1456, 0.0554], ["Se", 0.31, 0.8112, 0.9898], ["Se", 0.3099, 0.813, 0.123], ["W", 0.8108, 0.481, 0.0555], ["Se", 0.4773, 0.1465, 0.9887], ["Se", 0.4772, 0.147, 0.1213], ["W", 0.9773, 0.8129, 0.0557], ["Se", 0.6446, 0.4812, 0.9887], ["Se", 0.644, 0.4804, 0.1223], ["W", 0.9778, 0.3136, 0.0557], ["Se", 0.6423, 0.9768, 0.9903], ["Se", 0.6438, 0.98, 0.1228], ["Tm", 0.2569, 0.8618, 0.5195], ["Tm", 0.1647, 0.164, 0.3747], ["Tm", 0.0735, 0.5091, 0.4031], ["O", 0.0978, 0.2809, 0.7807], ["O", 0.3566, 0.1476, 0.3779], ["O", 0.9467, 0.3692, 0.3425], ["O", 0.5126, 0.4899, 0.4448], ["O", 0.3574, 0.937, 0.8678], ["O", 0.5842, 0.4698, 0.7103], ["Tm", 0.41, 0.5072, 0.3755], ["O", 0.0479, 0.7512, 0.6679], ["O", 0.0628, 0.5273, 0.8123], ["O", 0.6661, 0.1553, 0.6759], ["O", 0.4343, 0.5788, 0.6361], ["O", 0.1622, 0.6616, 0.4803], ["Tm", 0.6736, 0.0059, 0.5234], ["Tm", 0.4684, 0.2921, 0.3124], ["O", 0.5158, 0.4221, 0.5498], ["O", 0.2007, 0.5892, 0.6044], ["O", 0.2256, 0.509, 0.3481], ["O", 0.6959, 0.0778, 0.4454], ["O", 0.998, 0.3195, 0.4626], ["O", 0.262, 0.5064, 0.4525], ["O", 0.5713, 0.4882, 0.3398], ["O", 0.1995, 0.8279, 0.767], ["Tm", 0.6922, 0.3545, 0.7023], ["Tm", 0.9061, 0.5927, 0.6085], ["Tm", 0.2239, 0.9133, 0.3775], ["O", 0.8886, 0.5083, 0.4264], ["O", 0.0815, 0.8694, 0.4451], ["O", 0.0158, 0.1815, 0.3347], ["O", 0.0084, 0.0221, 0.872], ["O", 0.4606, 0.6427, 0.5218], ["Tm", 0.3528, 0.4242, 0.5067], ["Tm", 0.6383, 0.9661, 0.7148], ["O", 0.5351, 0.2282, 0.7637], ["Tm", 0.5815, 0.5189, 0.6283], ["O", 0.2944, 0.3227, 0.3206], ["Tm", 0.2474, 0.4925, 0.7958], ["Tm", 0.4046, 0.3163, 0.7519], ["Tm", 0.9013, 0.7962, 0.7049], ["Tm", 0.9747, 0.3596, 0.7399], ["O", 0.7839, 0.6961, 0.6297], ["Tm", 0.6777, 0.2026, 0.813], ["Tm", 0.1955, 0.7287, 0.8385], ["O", 0.5812, 0.2742, 0.4594], ["Tm", 0.7995, 0.9009, 0.6107], ["O", 0.4536, 0.8667, 0.5218], ["O", 0.5399, 0.9917, 0.7879], ["Tm", 0.6243, 0.6565, 0.7644], ["O", 0.0059, 0.2568, 0.6696], ["O", 0.4675, 0.7189, 0.3802], ["Tm", 0.5252, 0.8721, 0.8531], ["Tm", 0.7678, 0.2746, 0.2929], ["O", 0.1976, 0.532, 0.7176], ["O", 0.9365, 0.3146, 0.2373], ["O", 0.1721, 0.3498, 0.558], ["O", 0.8096, 0.1376, 0.7649], ["O", 0.7068, 0.1048, 0.3367], ["Tm", 0.4882, 0.0351, 0.6225], ["Tm", 0.2147, 0.7176, 0.6828], ["Tm", 0.8424, 0.2546, 0.6172], ["O", 0.7249, 0.3797, 0.8688], ["O", 0.3555, 0.6839, 0.839], ["Tm", 0.3778, 0.017, 0.7473], ["O", 0.0794, 0.9603, 0.3459], ["Tm", 0.0899, 0.1469, 0.715], ["O", 0.6474, 0.1613, 0.5644], ["Tm", 0.8809, 0.5537, 0.8236], ["O", 0.3684, 0.9706, 0.4439], ["Tm", 0.1007, 0.4828, 0.5288], ["O", 0.4327, 0.4923, 0.792], ["O", 0.4055, 0.943, 0.3251], ["Tm", 0.427, 0.7357, 0.5926], ["O", 0.5742, 0.2419, 0.2496], ["Tm", 0.3842, 0.7172, 0.4571], ["O", 0.7864, 0.5742, 0.5307], ["O", 0.6173, 0.9209, 0.6179], ["Tm", 0.1102, 0.3627, 0.2918], ["O", 0.8108, 0.3805, 0.7721], ["O", 0.7372, 0.8467, 0.5304], ["Tm", 0.5633, 0.1048, 0.395], ["Tm", 0.8758, 0.1779, 0.3929], ["O", 0.8755, 0.1091, 0.5659], ["Tm", 0.2214, 0.4269, 0.6452], ["O", 0.3016, 0.848, 0.6051], ["Tm", 0.6816, 0.4626, 0.4066], ["O", 0.3444, 0.0643, 0.6678], ["O", 0.2982, 0.0566, 0.5469], ["O", 0.2792, 0.2982, 0.6865], ["O", 0.969, 0.9581, 0.7657], ["Tm", 0.8586, 0.0239, 0.8177], ["Tm", 0.6554, 0.6457, 0.5023], ["Tm", 0.3313, 0.7144, 0.3201], ["O", 0.7281, 0.0803, 0.8723], ["O", 0.2636, 0.5835, 0.2494], ["Tm", 0.0337, 0.18, 0.5044], ["O", 0.1824, 0.7133, 0.3674], ["O", 0.9564, 0.0587, 0.4329], ["O", 0.8083, 0.654, 0.7717], ["O", 0.6699, 0.8352, 0.815], ["Tm", 0.1023, 0.9415, 0.8192], ["O", 0.0535, 0.7708, 0.5574], ["O", 0.7174, 0.8257, 0.7036], ["O", 0.9055, 0.4377, 0.6717], ["O", 0.2513, 0.1081, 0.774], ["Tm", 0.3705, 0.156, 0.4706], ["Tm", 0.9577, 0.6723, 0.4794], ["Tm", 0.9258, 0.8789, 0.403], ["O", 0.69, 0.4075, 0.6208], ["O", 0.642, 0.2983, 0.3522], ["O", 0.0257, 0.7462, 0.8583], ["Tm", 0.6769, 0.3557, 0.537], ["O", 0.426, 0.8745, 0.6952], ["O", 0.7898, 0.6879, 0.4341], ["O", 0.9052, 0.4236, 0.5584], ["Tm", 0.1656, 0.9448, 0.6178], ["O", 0.0062, 0.9802, 0.6503], ["O", 0.2314, 0.2296, 0.4626], ["H", 0.2708, 0.604, 0.2117], ["H", 0.9315, 0.2938, 0.1997], ["H", 0.5511, 0.2222, 0.2122], ["H", 0.4554, 0.0019, 0.2958], ["H", 0.3531, 0.9724, 0.9022], ["H", 0.6879, 0.3816, 0.9032], ["H", 0.0258, 0.0451, 0.9093], ["H", 0.7523, 0.1083, 0.909]]}, "structure_after_r2scan": {"lattice_angstrom": [[11.424, 0.0, 0.0], [-5.712, 9.894, 0.0], [0.0, 0.0, 24.902]], "sites_fractional": [["W", 0.0753, 0.5886, 0.0563], ["Se", 0.743, 0.2561, 0.9906], ["Se", 0.7431, 0.2559, 0.1239], ["W", 0.2415, 0.922, 0.0563], ["Se", 0.9086, 0.5891, 0.9893], ["Se", 0.9097, 0.5897, 0.1238], ["W", 0.0768, 0.0887, 0.0568], ["Se", 0.7435, 0.7567, 0.9889], ["Se", 0.743, 0.7559, 0.1236], ["W", 0.243, 0.4236, 0.056], ["Se", 0.9098, 0.0895, 0.9905], ["Se", 0.9095, 0.0885, 0.1236], ["W", 0.4084, 0.7549, 0.0561], ["Se", 0.0754, 0.4224, 0.9888], ["Se", 0.0778, 0.4241, 0.1234], ["W", 0.4096, 0.2577, 0.0572], ["Se", 0.0761, 0.9223, 0.9889], ["Se", 0.076, 0.922, 0.1239], ["W", 0.5765, 0.5903, 0.0562], ["Se", 0.2431, 0.2561, 0.9896], ["Se", 0.2424, 0.2572, 0.1239], ["W", 0.7422, 0.9218, 0.0567], ["Se", 0.4097, 0.5895, 0.9886], ["Se", 0.4097, 0.5894, 0.1233], ["W", 0.5761, 0.0888, 0.0569], ["Se", 0.2407, 0.7546, 0.9891], ["Se", 0.2422, 0.7557, 0.1231], ["W", 0.7426, 0.423, 0.0571], ["Se", 0.4097, 0.0917, 0.9909], ["Se", 0.4087, 0.089, 0.1236], ["W", 0.9099, 0.7565, 0.0563], ["Se", 0.576, 0.4229, 0.9898], ["Se", 0.5764, 0.4245, 0.124], ["W", 0.9105, 0.257, 0.0571], ["Se", 0.5756, 0.9215, 0.9896], ["Se", 0.5749, 0.9212, 0.1236], ["Tm", 0.2791, 0.879, 0.519], ["Tm", 0.1828, 0.1786, 0.3736], ["Tm", 0.0954, 0.5229, 0.4012], ["O", 0.1103, 0.2951, 0.7836], ["O", 0.3758, 0.164, 0.3767], ["O", 0.9663, 0.3835, 0.3391], ["O", 0.5323, 0.5036, 0.4421], ["O", 0.3879, 0.9289, 0.8873], ["O", 0.6059, 0.4898, 0.7109], ["Tm", 0.426, 0.5227, 0.3733], ["O", 0.0742, 0.7714, 0.6689], ["O", 0.085, 0.5484, 0.8142], ["O", 0.6846, 0.1725, 0.6769], ["O", 0.4537, 0.5928, 0.633], ["O", 0.1815, 0.6771, 0.479], ["Tm", 0.694, 0.0235, 0.5222], ["Tm", 0.484, 0.3054, 0.3095], ["O", 0.5382, 0.4417, 0.547], ["O", 0.2212, 0.6053, 0.6042], ["O", 0.2434, 0.5239, 0.3425], ["O", 0.714, 0.09, 0.4431], ["O", 0.0187, 0.3344, 0.4606], ["O", 0.2853, 0.5243, 0.4461], ["O", 0.5878, 0.5025, 0.3366], ["O", 0.2167, 0.8576, 0.7774], ["Tm", 0.7126, 0.3726, 0.703], ["Tm", 0.9291, 0.6116, 0.6087], ["Tm", 0.2452, 0.9298, 0.376], ["O", 0.9092, 0.5247, 0.4246], ["O", 0.1011, 0.8868, 0.443], ["O", 0.0308, 0.1912, 0.3323], ["O", 0.0345, 0.0523, 0.8759], ["O", 0.4757, 0.6584, 0.5172], ["Tm", 0.3717, 0.4422, 0.5043], ["Tm", 0.6542, 0.982, 0.7163], ["O", 0.5553, 0.2454, 0.7652], ["Tm", 0.6046, 0.5361, 0.6276], ["O", 0.3092, 0.3361, 0.317], ["Tm", 0.2664, 0.5094, 0.7966], ["Tm", 0.4255, 0.3349, 0.7532], ["Tm", 0.9254, 0.8145, 0.7055], ["Tm", 0.9946, 0.3802, 0.7404], ["O", 0.8085, 0.7127, 0.6316], ["Tm", 0.6983, 0.2201, 0.8141], ["Tm", 0.2165, 0.7481, 0.8449], ["O", 0.6034, 0.2898, 0.4571], ["Tm", 0.8178, 0.9192, 0.6128], ["O", 0.4763, 0.885, 0.52], ["O", 0.554, 0.0094, 0.7915], ["Tm", 0.6464, 0.6758, 0.7643], ["O", 0.0257, 0.2744, 0.6707], ["O", 0.4836, 0.7342, 0.3746], ["Tm", 0.5476, 0.8857, 0.8541], ["Tm", 0.786, 0.2915, 0.2908], ["O", 0.2178, 0.5458, 0.7175], ["O", 0.9428, 0.3036, 0.2321], ["O", 0.1911, 0.3664, 0.5565], ["O", 0.8248, 0.1563, 0.7668], ["O", 0.7241, 0.122, 0.3343], ["Tm", 0.5093, 0.0555, 0.6217], ["Tm", 0.2371, 0.7299, 0.6787], ["Tm", 0.8612, 0.2716, 0.6174], ["O", 0.7487, 0.3952, 0.8725], ["O", 0.3744, 0.6974, 0.8419], ["Tm", 0.3947, 0.034, 0.7473], ["O", 0.1003, 0.9753, 0.3432], ["Tm", 0.1082, 0.1648, 0.716], ["O", 0.6704, 0.1794, 0.564], ["Tm", 0.9018, 0.5724, 0.826], ["O", 0.3886, 0.9865, 0.4427], ["Tm", 0.119, 0.4998, 0.5284], ["O", 0.4542, 0.5116, 0.7932], ["O", 0.4242, 0.9578, 0.3228], ["Tm", 0.4514, 0.7528, 0.5894], ["O", 0.5915, 0.2563, 0.2456], ["Tm", 0.4018, 0.7379, 0.4523], ["O", 0.8084, 0.5938, 0.5312], ["O", 0.6345, 0.94, 0.6198], ["Tm", 0.125, 0.3717, 0.2887], ["O", 0.8314, 0.4009, 0.7739], ["O", 0.7458, 0.8563, 0.5343], ["Tm", 0.5812, 0.1216, 0.3939], ["Tm", 0.8936, 0.1914, 0.3914], ["O", 0.8948, 0.1238, 0.5665], ["Tm", 0.2419, 0.4416, 0.6439], ["O", 0.3257, 0.8651, 0.6048], ["Tm", 0.6999, 0.478, 0.4041], ["O", 0.3621, 0.0812, 0.6678], ["O", 0.3199, 0.0737, 0.5464], ["O", 0.298, 0.316, 0.6888], ["O", 0.9872, 0.9775, 0.7671], ["Tm", 0.8842, 0.0507, 0.8187], ["Tm", 0.673, 0.6598, 0.5011], ["Tm", 0.3452, 0.7267, 0.3149], ["O", 0.7446, 0.0932, 0.8762], ["O", 0.2529, 0.5914, 0.2435], ["Tm", 0.0529, 0.1941, 0.5036], ["O", 0.2082, 0.7296, 0.3676], ["O", 0.9751, 0.0728, 0.4315], ["O", 0.8323, 0.6763, 0.7745], ["O", 0.696, 0.8585, 0.8138], ["Tm", 0.117, 0.9575, 0.8207], ["O", 0.0764, 0.7876, 0.5574], ["O", 0.7376, 0.8434, 0.7031], ["O", 0.9259, 0.4567, 0.6719], ["O", 0.2708, 0.1277, 0.7779], ["Tm", 0.3917, 0.1749, 0.4697], ["Tm", 0.9782, 0.6892, 0.4784], ["Tm", 0.9438, 0.8923, 0.3996], ["O", 0.7082, 0.4203, 0.6204], ["O", 0.6585, 0.3133, 0.3491], ["O", 0.0437, 0.7619, 0.8662], ["Tm", 0.6989, 0.3738, 0.5358], ["O", 0.4405, 0.8905, 0.6985], ["O", 0.8089, 0.7027, 0.4335], ["O", 0.9248, 0.4403, 0.5584], ["Tm", 0.1864, 0.9625, 0.6176], ["O", 0.027, 0.9971, 0.6521], ["O", 0.2488, 0.2446, 0.4612], ["H", 0.2352, 0.6126, 0.2082], ["H", 0.9201, 0.2271, 0.2094], ["H", 0.5684, 0.232, 0.2087], ["H", 0.4876, 0.0153, 0.2958], ["H", 0.4002, 0.0144, 0.8987], ["H", 0.7052, 0.3953, 0.9055], ["H", 0.0841, 0.1193, 0.9029], ["H", 0.7762, 0.1303, 0.9114]]}, "definitions": "The barrier for holes is the channel's valence edge less the insulator's, and that for electrons is the insulator's conduction edge less the channel's. By our own rule, the glass's valence edge passes over one filled level for every 20 anions, which in oxides usually puts it 0.2 to 0.7 eV under the highest, and with nitrogen can put it further. Its conduction edge passes over up to as many empty levels that are spread over fewer than ten atoms.", "run_times": ["r²SCAN and HSE06 on the channel in our DFT code, 2 runs (3 to 12 atoms): 24 to 45 s each on 16 vCPUs (AMD EPYC, Intel Xeon).", "melt, quench and vibrations of the glass with PET-MAD, 6 runs (100 atoms): 1,040 to 2,305 s each on 4 vCPUs (AMD EPYC, Intel Xeon).", "r²SCAN relaxation of the glass in our DFT code, 6 runs (100 atoms): 101 to 878 s each on 16 vCPUs (AMD EPYC, Intel Xeon).", "levels of the glass in our DFT code, once with HSE06 and twice with dielectric-dependent PBE0, 6 runs (100 atoms): 205 to 472 s each on 16 vCPUs (AMD EPYC, Intel Xeon).", "melt and quench of the film with PET-MAD, 16 runs (127 atoms): 1,389 to 2,762 s each on 4 vCPUs (AMD EPYC).", "relaxation of the sheet on the film with PET-MAD and D3, 16 runs (163 atoms): 374 to 580 s each on 4 vCPUs (AMD EPYC, Intel Xeon).", "r²SCAN+rVV10 relaxation of the stack in our DFT code, 16 runs (163 atoms): 100 to 180 s each on 16 vCPUs (AMD EPYC)."]}